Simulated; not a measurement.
{"formula": "Cs2S", "space_group": "P6_3/mmc", "property": "band gap under pressure", "method": {"name": "r²SCAN+rVV10, from cells of slightly less and more volume with the shape and atoms relaxed, at 0 K", "program": "dft", "known_error": "In our tests of r²SCAN on nine mostly stiff crystals without moments, the gap's dE/d ln V was on average 1.0 eV from the measured one and its dE/dP 7 meV per GPa, though a soft crystal's error per GPa can be many times that."}, "notes": ["The remaining notes are on the crystal's structure and ground state.", "A real form can lie above another if it is made at high pressure or temperature. DFT can also misrank two forms, as r²SCAN puts rutile above anatase, and hcp Co above bcc.", "The gap in r²SCAN+rVV10 is typically 20 to 30% too narrow, by our tests."], "values": {"gap_slope_with_pressure_meV_per_GPa": 63.4, "gap_slope_with_log_volume_eV": -1.27, "least_direct_gap_slope_with_log_volume_eV": -1.49, "hydrostatic_bulk_modulus_GPa": 20.1}, "measured": ["Measured on Cs2S (Pnma): bulk modulus 6.7 GPa."], "structure": {"cell": {"a": 5.787, "c": 7.624}, "sites": [["Cs", "2a", 0, 0, 0], ["Cs", "2c", "1/3", "2/3", 0.25], ["S", "2d", "1/3", "2/3", 0.75]], "relaxed_in": "r²SCAN+rVV10", "starting_structure": "a calculated one from the Materials Project"}, "ground_state": {"method": "r²SCAN+rVV10", "program": "dft", "energy_above_hull_meV_per_atom": 34, "band_gap_eV": 2.72, "magnetic_order": "none"}, "notes_on_the_results": {"notes": ["With 2% less and more volume (steps of 0.02 in ln V), and the shape and atoms relaxed, the pressure changes by +0.42 and −0.38 GPa, which is a bulk modulus of 20.1 GPa. Each 1% of volume changes a by 0.23% and c by 0.54%.", "The r²SCAN+rVV10 gap changes by +24 meV when squeezed and by −26 meV when stretched, so dE/d ln V is −1.27 eV and dE/dP is 63.4 meV per GPa.", "The least direct gap changes by +28 meV when squeezed and by −31 meV when stretched, so its dE/d ln V is −1.49 eV and its dE/dP is 74.0 meV per GPa.", "The remaining notes are on the crystal's structure and ground state.", "The crystal lies 34 meV per atom above another structure of this formula, a measured one (COD 1525329) in space group Pnma."]}, "run_times": {"this_property": ["r²SCAN+rVV10 relaxation in a fixed cell, 2 runs (6 atoms, 245 k-points, 1 step): 9 s each on 4 vCPUs (AMD EPYC).", "r²SCAN+rVV10 relaxation in a fixed cell, 3 runs (6 atoms, 245 k-points, 1 step): 5 to 6 s each on 16 vCPUs (AMD EPYC), summing to 17 s.", "r²SCAN+rVV10 single point with band energies, 3 runs (6 atoms, 48 k-points, bands at 32 k-points): 5 to 7 s each on 4 vCPUs (AMD EPYC), summing to 18 s.", "Together these used 6.9 vCPU-minutes."]}}